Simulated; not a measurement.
{"formula": "AgSbO3", "space_group": "Fd-3m", "property": "an insulator's gap by GW with its levels iterated, and r²SCAN's screening held", "method": {"name": "evGW₀, starting from the crystal as relaxed in r²SCAN", "program": "VASP 6.6.1; our DFT code", "as_run": ["evGW₀, by VASP on top of our DFT code's G₀W₀, on the structure that r²SCAN relaxed in our DFT code, without spin–orbit coupling or phonons. The levels in G are iterated, while the orbitals and the screening stay r²SCAN's."], "by_quantity": ["band gap, least direct gap: evGW₀"], "in_general": "The quasiparticle levels are put back into the Green's function until they reproduce themselves, while the orbitals and the screening stay r²SCAN's. That suits s and p semiconductors, and fails where r²SCAN's bands are poor. Spin–orbit coupling and phonons are left out. On nine simple solids it missed measured gaps, with phonons' effect removed, by 0.1 eV on average and 0.4 at worst. Those tests extrapolated the basis, where this calculation takes our DFT code's correction for it, and their errors needn't hold where compact d or f levels form a band edge. Our DFT code calculates the first step and VASP the further cycles. Our own scripts extrapolate the first step in k-points, apply our DFT code's correction for the incomplete basis, add the cycles' change, and interpolate onto denser bands."}, "notes": ["evGW₀, by VASP on top of our DFT code's G₀W₀, on the structure that r²SCAN relaxed in our DFT code, without spin–orbit coupling or phonons. The levels in G are iterated, while the orbitals and the screening stay r²SCAN's."], "caution": "Some of these results are doubtful; see the notes after them.", "structure": {"origin_choice": 2, "cell": {"a": 10.285}, "sites": [["Ag", "16c", 0, 0, 0], ["Sb", "16d", 0.5, 0.5, 0.5], ["O", "48f", 0.4257, 0.125, 0.125]], "relaxed_in": "r²SCAN", "starting_structure": "a measured one from the Crystallography Open Database"}, "values": {"band_gap_by_evGW₀_in_eV": 3.06, "least_direct_gap_by_evGW₀_in_eV": 3.09}, "notes_on_the_results": {"notes": ["Band gap by evGW₀: 3.06 eV, indirect, from L to Γ. The least direct gap is 3.09 eV, at Γ. Other k-points, in another valley or along a flat band, lie so near an edge in energy that whether the gap is direct is too close to tell. Taken at face value, the valence band is 0.02 eV lower at a point near k = (0.25, 0.25, 0.25) than at L. Here k is in the reciprocal axes of the conventional cell.", "Between the two edge states r²SCAN gives a gap of 0.95 eV, one step of GW from it gives 2.71 and evGW₀ gives 3.06.", "One step keeps only the share Z of the correction, 0.76 at the top and 0.83 at the bottom.", "Convergence: the first step is our DFT code's, extrapolated in its k-mesh, and with that program's own correction for its incomplete basis, which VASP's cycles lack. What the cycles add to it is VASP's, on 8 k-points with the screening cut off at 100 eV. The numerical error is about ±0.29 eV, its largest part from the first step. That error's share from the basis isn't measured for this crystal, but is taken as 40% of G₀W₀'s correction for it, and at least 0.25 eV, with more for the cycles.", "The compact d levels of Ag converge very slowly with the basis in GW, so where they form a band edge, the gap rests on our DFT code's correction for that basis, and may be off by a few tenths of an eV. Spin–orbit coupling narrows r²SCAN's gap by 0.13 eV, which isn't included."], "on_the_method": {"caveats": ["The compact d levels of Ag converge very slowly with the basis in GW, so where they form a band edge, the gap rests on our DFT code's correction for that basis, and may be off by a few tenths of an eV.", "The numerical error is about ±0.29 eV, its largest part from the first step. That error's share from the basis isn't measured for this crystal, but is taken as 40% of G₀W₀'s correction for it, and at least 0.25 eV, with more for the cycles."], "uncertainty_of_the_calculation": {"band gap": "0.29 eV"}}}, "run_times": {"this_calculation": ["Our DFT code, G₀W₀@r²SCAN quasiparticle energies with their ground state (20 atoms, 16 k-points, 722 bands, 100 eV screening cutoff): 15 s on 4 vCPUs (AMD EPYC).", "Our DFT code, G₀W₀@r²SCAN quasiparticle energies with their ground state (20 atoms, 4×4×4 k-mesh, 722 bands, 100 eV screening cutoff): 21 s on 16 vCPUs (AMD EPYC).", "Our DFT code, G₀W₀@r²SCAN quasiparticle energies without the basis correction, with their ground state (20 atoms, 4×4×4 k-mesh, 722 bands, 100 eV screening cutoff): 24 s on 16 vCPUs (Intel Xeon).", "Our DFT code, G₀W₀@r²SCAN quasiparticle energies with the basis correction, with their ground state (20 atoms, 4×4×4 k-mesh, 475 bands, 100 eV screening cutoff): 27 s on 16 vCPUs (Intel Xeon).", "Our DFT code, r²SCAN single point with band energies (20 atoms, 5×5×5 k-mesh, bands at 3 k-points): 5 s on 4 vCPUs (AMD EPYC 9R45).", "Our DFT code, r²SCAN+SOC single point with band energies (20 atoms, 4×4×4 k-mesh, with a search for the band edges over many further k-points): 9 s on 16 vCPUs (AMD EPYC)."]}}